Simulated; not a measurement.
{"formula": "Mg3CdTe4", "space_group": "P-43m", "property": "a dopant's or impurity's charge states, levels and formation energy", "of": {"defect": "Al on Cd's site"}, "series": ["Guests on Cd's site in Mg3CdTe4 (P-43m)", "Al on Cd's site in different crystals"], "results": {"r²SCAN+rVV10": {"method": {"name": "r²SCAN+rVV10 supercell at one k-point, searched from several starting structures in PBEsol, corrected for its size, and set against HSE06's band edges, with the energies of the states that are stable or nearly so from a larger supercell of 96 atoms", "program": "VASP 6.6.1 for the supercells and the alignment of the band edges, and our DFT code for the host's permittivities, gap in HSE06 and competing phases, with our own scripts for the search, the relaxations and the size correction", "known_error": "As it's run here, 16 levels of single donors were 0.12 eV from measured ones on average, or 39% of their mean depth. It gave no value for 4 more, which may be the harder ones. The tests of the method as it's run here weren't blind: the calculation, and our rules for which values count, were refined after results on those cases had been seen, though nothing was fitted to them. With earlier builds and no larger supercell, a blind test missed our pass mark on 20 donors, whose depths were 0.15 eV from measured ones on average (75% of the mean depth). Formation energies were checked only for 8 interstitial 3d metals in Si, and were 0.43 eV (16%) from measured ones on average, and mostly too low.", "formation_energies": "They are VASP's, all lowered by 0.02 eV, which is our DFT code's difference from it on single points at a charge of +1, each with its own elements. That is because VASP's PAW files here are lighter."}, "values": {"host_band_gap_in_HSE06_eV": 2.75, "stable_charges": null, "transition_levels": [{"charges": "+1/0", "above_valence_band_eV": null, "below_conduction_band_eV": null}, {"charges": "0/-1", "above_valence_band_eV": null, "below_conduction_band_eV": null}], "formation_energy_with_fermi_level_at_valence_band_top_eV": {"+1": -1.34, "0": null, "-1": 3.87}, "formation_energy_with_fermi_level_in_mid_gap_eV": 0.04, "growth_for_these_energies": {"favours_the_defect": "most", "chemical_potentials_from_elements_at_0_K_eV": {"Al": 0.0, "Cd": -0.08}, "in_equilibrium_with": ["elemental Al", "solid CdTe from the Materials Project", "solid CdAl₂Te₄ from the Materials Project"]}, "unpaired_electrons": {"+1": 0, "0": 1, "-1": 0}}, "bader_charges": {"method": "Bader's partition of r²SCAN+rVV10's density in our DFT code, on VASP's structures and spins, in units of e. They are usually much smaller than formal charges.", "by_the_cell's_charge": {"+1": {"guest": 2.01, "atom_that_it_replaces": 0.62, "nearest_neighbours": [{"element": "Te", "count": 4, "mean_charge": -1.52, "in_the_perfect_crystal": -1.36}]}, "−1": {"guest": 0.67, "atom_that_it_replaces": 0.62, "nearest_neighbours": [{"element": "Mg", "count": 3, "mean_charge": 1.6, "in_the_perfect_crystal": 1.6}, {"element": "Te", "count": 3, "mean_charge": -1.55, "in_the_perfect_crystal": -1.36}]}}}, "second_code": {"method": "Our DFT code repeated the stable states in r²SCAN+rVV10 as single points on VASP's structures and spins, with its own PAW files and its own energies of the elements. It then searched each for a lower electronic state, with the spin free and the atoms held. The structures, the band edges, any change in a larger supercell and any hydrogen-like estimate are taken from the first calculation, so those aren't checked. For a localised carrier only the closed shell at its structure was repeated, since its energy is taken from that.", "formation_energy_from_the_elements_in_mid_gap": {"VASP_eV": 0.14, "dft_eV": 0.12, "difference_as_percent": -14.0}, "search_by_charge": {"+1": "It found no state more than 0.05 eV lower.", "−1": "It found no state more than 0.05 eV lower."}}}, "HSE06": {"method": {"name": "HSE06 supercell at one k-point, with the atoms relaxed from where r²SCAN+rVV10 left them after a search in PBEsol, and corrected for its size, with r²SCAN+rVV10's changes of energy in a larger supercell of 96 atoms", "program": "Our DFT code, after the semilocal runs in VASP 6.6.1, with our own scripts for the search, the relaxations and the size correction", "known_error": "As it's run here, 19 levels of single donors were 0.10 eV from measured ones on average, or 32% of their mean depth. It gave no value for 1 more, which may be the harder ones. The tests of the method as it's run here weren't blind: the calculation, and our rules for which values count, were refined after results on those cases had been seen, though nothing was fitted to them. With an earlier build of VASP, no larger supercell and the atoms held, a blind test missed our pass mark on 20 donors, whose depths were 0.13 eV from measured ones on average (59% of the mean depth)."}, "values": {"host_band_gap_eV": 2.75, "stable_charges": [1, -1], "further_charges_may_be_stable": true, "transition_levels": [{"charges": "+1/-1", "above_valence_band_eV": 2.58, "below_conduction_band_eV": 0.17}]}}, "DD-RSH-CAM": {"method": {"name": "DD-RSH-CAM supercell at one k-point, with the atoms relaxed from where r²SCAN+rVV10 left them after a search in PBEsol, and corrected for its size, with r²SCAN+rVV10's changes of energy in a larger supercell of 96 atoms", "program": "Our DFT code, after the semilocal runs in VASP 6.6.1, with our own scripts for the search, the relaxations and the size correction", "known_error": "As it's run here, 20 levels of single donors were 0.15 eV from measured ones on average, or 50% of their mean depth, and mostly too deep. The tests of the method as it's run here weren't blind: the calculation, and our rules for which values count, were refined after results on those cases had been seen, though nothing was fitted to them. With an earlier build of VASP, no larger supercell and the atoms held, a blind test missed our pass mark on 17 donors, whose depths were 0.19 eV from measured ones on average (79% of the mean depth)."}, "values": {"host_band_gap_eV": 3.36, "stable_charges": [1, -1], "transition_levels": [{"charges": "+1/-1", "above_valence_band_eV": 2.94, "below_conduction_band_eV": 0.42}]}}}, "agreement": "The functionals HSE06 and DD-RSH-CAM agree that this defect can turn positive (a donor level) or negative (an acceptor level), and that it is stable at a charge of +1 and −1. A level counts here however deep it is, and needn't dope the crystal. Further charges may be stable in HSE06. The defect has no settled list of charges in r²SCAN+rVV10. The one level that can be compared is (+1/−1): HSE06 and DD-RSH-CAM put it 94% and 88% of the way up their gaps, and differ by 6% of the gap. Levels that aren't settled in r²SCAN+rVV10 are left out of this comparison, and may differ more. These results aren't independent: the hybrids start from r²SCAN+rVV10's structures and spins, or from each other's, and try no other charge, and r²SCAN+rVV10 takes HSE06's band edges.", "formation_energy_from_the_elements_in_mid_gap": {"about": "The guest comes from its element at 0 K, and any atom that it replaces returns to its own, so no compound limits their chemical potentials. The Fermi level is in the middle of HSE06's gap, and each method has its own lowest charge there. The elements have r²SCAN's structures and magnetic orders in each method, but for weak moments and moves worth under 0.05 eV, and any change that r²SCAN found in a larger supercell is added in each. Unless it's noted otherwise, the r²SCAN and rev-vdW-DF2 values are VASP's, shifted by our DFT code's difference from it on single points in r²SCAN. The HSE06 value comes from the same code and supercells as its levels, with no dispersion forces. The rev-vdW-DF2 value comes from single points in VASP on r²SCAN's structures and spins, at each charge within 0.5 eV of the lowest in r²SCAN. HSE06's and rev-vdW-DF2's formation energies haven't been checked against measurements.", "r²SCAN+rVV10": {"program": "VASP, shifted towards our DFT code", "charge": 1, "energy_eV": 0.12}, "HSE06": {"program": "our DFT code", "charge": 1, "energy_eV": 0.14, "by_charge_with_fermi_level_at_valence_band_top_eV": {"+1": -1.23, "−1": 3.94}}, "rev-vdW-DF2": {"program": "VASP, shifted towards our DFT code", "charge": 1, "energy_eV": -0.01}, "agreement": {"on_the_sign": "too near zero to tell", "spread_eV": 0.15}}, "explaining_quantities": {"about": "These are for the first supercell, and the charges that came out stable, except those whose energy is only an estimate. Each functional relaxes from the last one's structure, and stops once it's predicted to gain under 8 meV more (16 in r²SCAN, after its first step), so distances may be a few hundredths of an Å off its own minimum, or still the last one's. One k-point can split bonds that should be equal, by as much as 6% for a soft centre in a narrow gap, and so a splitting of that size doesn't show a real distortion. A guest's move off its site may be false too. Orbitals are Kohn–Sham ones at the supercell's one k-point, which misses the band edges, and count from that functional's own valence-band top with no correction for the cell's charge, so they aren't transition levels. The nearest atoms needn't all be bonded.", "host_band_edges_on_r²SCAN+rVV10's_structure_with_the_mean_potentials_aligned": {"r²SCAN+rVV10": {"valence_band_top_eV": 0.0, "conduction_band_bottom_eV": 2.4}, "HSE06": {"valence_band_top_eV": -0.29, "conduction_band_bottom_eV": 2.46}}, "host_static_permittivity_in_r²SCAN_principal_values": [7.9, 7.9, 7.9], "r²SCAN+rVV10": {"moments_and_shares": "within VASP's atomic spheres", "nearest_atoms_of_the_replaced_atom_Å": {"Te": [2.83, 2.83, 2.83, 2.83]}, "by_charge": {"+1": {"is_settled": false, "no_atom_moved_in_this_functional": true, "nearest_atoms_Å": {"Te": [2.67, 2.67, 2.67, 2.68]}, "guest_off_its_site_Å": 0.01, "largest_move_of_a_host_atom_Å": 0.17, "the_cell's_moment_μB": 0, "highest_filled_orbital": {"eV": -0.33, "percent_on_the_guest": 0}, "lowest_empty_orbital": {"eV": 2.78, "percent_on_the_guest": 28}}, "0": {"is_settled": false, "nearest_atoms_Å": {"Te": [2.81, 2.81, 2.81, 2.82]}, "guest_off_its_site_Å": 0.01, "largest_move_of_a_host_atom_Å": 0.03, "percent_of_the_trapped_carrier_on_the_guest": 33}, "-1": {"is_settled": false, "nearest_atoms_Å": {"Te": [2.81, 2.81, 2.82], "Mg": [3.1, 3.11, 3.12]}, "guest_off_its_site_Å": 1.87, "largest_move_of_a_host_atom_Å": 0.26, "the_cell's_moment_μB": 0, "highest_filled_orbital": {"eV": 1.38, "percent_on_the_guest": 32}, "lowest_empty_orbital": {"eV": 3.18, "percent_on_the_guest": 2}}}}, "HSE06": {"moments_and_shares": "Hirshfeld's and Voronoi's, in our DFT code", "nearest_atoms_of_the_replaced_atom_Å": {"Te": [2.83, 2.83, 2.83, 2.83]}, "by_charge": {"+1": {"nearest_atoms_Å": {"Te": [2.64, 2.64, 2.64, 2.64]}, "guest_off_its_site_Å": 0.01, "largest_move_of_a_host_atom_Å": 0.2, "the_cell's_moment_μB": 0, "highest_filled_orbital": {"eV": -0.34, "percent_on_the_guest": 0}, "lowest_empty_orbital": {"eV": 3.26, "percent_on_the_guest": 18}}, "-1": {"no_atom_moved_in_this_functional": true, "nearest_atoms_Å": {"Te": [2.81, 2.81, 2.82], "Mg": [3.1, 3.11, 3.12]}, "guest_off_its_site_Å": 1.87, "largest_move_of_a_host_atom_Å": 0.26, "the_cell's_moment_μB": 0, "highest_filled_orbital": {"eV": 1.43, "percent_on_the_guest": 34}, "lowest_empty_orbital": {"eV": 3.62, "percent_on_the_guest": 5}}}}, "DD-RSH-CAM": {"moments_and_shares": "Hirshfeld's and Voronoi's, in our DFT code", "nearest_atoms_of_the_replaced_atom_Å": {"Te": [2.84, 2.84, 2.84, 2.84]}, "by_charge": {"+1": {"nearest_atoms_Å": {"Te": [2.63, 2.63, 2.63, 2.64]}, "guest_off_its_site_Å": 0.01, "largest_move_of_a_host_atom_Å": 0.21, "the_cell's_moment_μB": 0, "highest_filled_orbital": {"eV": -0.35, "percent_on_the_guest": 0}, "lowest_empty_orbital": {"eV": 3.85, "percent_on_the_guest": 18}}, "-1": {"no_atom_moved_in_this_functional": true, "nearest_atoms_Å": {"Te": [2.82, 2.82, 2.83], "Mg": [3.1, 3.11, 3.12]}, "guest_off_its_site_Å": 1.87, "largest_move_of_a_host_atom_Å": 0.26, "the_cell's_moment_μB": 0, "highest_filled_orbital": {"eV": 1.51, "percent_on_the_guest": 35}, "lowest_empty_orbital": {"eV": 4.24, "percent_on_the_guest": 6}}}}}, "structure": {"host": {"relaxed_in": "r²SCAN+rVV10", "relaxed_by": "our DFT code", "cell": {"a": 6.458}, "sites": [["Mg", "3c", 0, 0.5, 0.5], ["Cd", "1a", 0, 0, 0], ["Te", "4e", 0.2529, 0.2529, 0.2529]], "starting_structure": "an ordered model of a disordered alloy, made by putting other elements into a structure from the Materials Project or the Crystallography Open Database and relaxing it with the learned potential PET-OMat"}, "defect_in_r²SCAN+rVV10": {"supercell_vectors_Å": [[6.458, -6.458, 6.458], [6.458, -6.458, -6.458], [6.458, 12.917, 0.0]], "the_16_nearest_atoms_from_the_guest_by_charge_Å": {"+1, not settled": [["Te", 1.54, -1.55, -1.53], ["Te", -1.55, -1.54, 1.53], ["Te", -1.54, 1.55, -1.53], ["Te", 1.55, 1.55, 1.53], ["Mg", 0.05, 3.21, -3.21], ["Mg", 3.21, 0.04, -3.21], ["Mg", -3.22, -0.04, -3.21], ["Mg", -0.04, 3.23, 3.21], ["Mg", -0.05, -3.22, -3.21], ["Mg", 0.03, -3.23, 3.21], ["Mg", 3.23, -0.04, 3.22], ["Mg", -3.24, 0.03, 3.21], ["Mg", 3.23, 3.23, -0.04], ["Mg", 3.22, -3.24, 0.04], ["Mg", -3.23, -3.23, -0.04], ["Mg", -3.23, 3.23, 0.04]], "0, not settled": [["Te", 1.62, 1.62, 1.62], ["Te", -1.61, 1.63, -1.63], ["Te", -1.62, -1.62, 1.63], ["Te", 1.63, -1.63, -1.63], ["Mg", -3.22, 3.22, 0.0], ["Mg", -3.22, -3.23, 0.01], ["Mg", 3.24, 0.0, -3.22], ["Mg", 3.23, 0.0, 3.23], ["Mg", -3.23, 0.01, -3.24], ["Mg", 0.01, -3.24, -3.23], ["Mg", 0.01, 3.24, 3.23], ["Mg", 0.01, 3.24, -3.23], ["Mg", 0.0, -3.23, 3.24], ["Mg", -3.22, -0.01, 3.25], ["Mg", 3.24, -3.23, -0.01], ["Mg", 3.23, 3.25, 0.01]], "-1, not settled": [["Te", 0.5, -2.73, -0.47], ["Te", -2.73, 0.48, -0.47], ["Te", 0.48, 0.49, 2.74], ["Mg", 2.06, 2.07, 1.03], ["Mg", 2.08, -1.04, -2.07], ["Mg", -1.06, 2.08, -2.08], ["Te", 0.54, 0.54, -3.81], ["Te", 0.53, 3.82, -0.55], ["Te", 3.82, 0.55, -0.55], ["Te", -2.56, -2.56, 2.58], ["Mg", -1.09, -4.3, -2.13], ["Mg", -4.3, 2.14, 1.12], ["Mg", 2.13, -1.11, 4.3], ["Mg", -4.31, -1.1, -2.13], ["Mg", 2.14, -4.3, 1.12], ["Mg", -1.11, 2.15, 4.31]]}}}, "notes": {"on all the methods": ["Charges from +1 to −1 were calculated, in a supercell of 48 atoms whose images lie 11.2 Å apart. There, at one mean-value k-point, away from Γ, VASP relaxed 33 defect structures with PBEsol, and then, with r²SCAN+rVV10, the best at each charge that the defect held. A relaxation stops, often at its first step in the second functional, once it is predicted to gain under 4 meV more in the first or 8 meV in the second (16 after its first step), and that gain is counted. One that runs out of steps may have up to 50 meV left. The size correction (after Kumagai and Oba) uses a static permittivity of 7.9. Of the structures in PBEsol, 20 began from random distortions, at charges of +1, 0 and −1. Where PBEsol left other forms near the best there, the lowest few were relaxed in r²SCAN+rVV10 too. Last, two in PBEsol began from the best structure of a nearby charge. That stage found no clearly lower state that is counted.", "Only the nearest neighbours are listed, so longer bonds may be left out.", "Every value leaves out spin–orbit coupling, which in r²SCAN+rVV10 narrows the host's gap by 0.26 eV (11%).", "The host was relaxed with its symmetry kept. On a coarser k-mesh that both codes took, VASP's gap with the supercell's PAW files differs from our DFT code's in HSE06 by −0.081 eV (−3.0%), and in DD-RSH-CAM by −0.085 eV (−2.5%). The conduction-band bottom is set by our DFT code's gap, so depths below it from VASP's cells would change by as much against VASP's own.", "DD-RSH-CAM's share of exact exchange comes from the electronic permittivity in r²SCAN, and wasn't made self-consistent. Fitted to the screening in the random-phase approximation on r²SCAN's bands, its inverse range is 1.11 Å⁻¹.", "The search can still miss a lower structure. In 91 settled defects of a random sample, twelve further random starting structures at each charge that they held lowered the least energy at some Fermi level by over 0.1 eV in 11, in r²SCAN's first supercell. The median of those falls was 0.4 eV (17% of the gap), and the largest 1.9 eV. Counting unstable charges too, 27 of 424 states fell by over 0.1 eV. This record's values include no such further random structures.", "To scale any error here, 0.1 eV is 3.6% of this crystal's gap in HSE06. The tests and other runs of ours that the methods' notes cite mostly used earlier builds of the programs."], "on r²SCAN+rVV10": ["Aligned by the mean electrostatic potential, HSE06's valence-band top lies 0.29 eV below r²SCAN+rVV10's, and its conduction-band bottom 0.06 eV above r²SCAN+rVV10's, whose gap is 2.40 eV with the supercell's settings. Unless it is said below, a deep level stays put while those edges move, so its depth changes by that edge's shift.", "With r²SCAN+rVV10, VASP also relaxed the states that are stable or nearly so in a larger supercell, of 96 atoms whose images lie 15.8 Å apart, and corrected them likewise. That changed their energies by 0.00 eV at +1, −0.03 eV at 0, −0.04 eV at 0 with the electron trapped and −0.04 eV at −1. The results include those changes, while the structures and the relaxation that follows a capture are the first cell's. Any other charge takes the change of the nearest one that was repeated without a trapped carrier. Counting from the valence-band top, the first cell alone gave (+1/0) at 2.51 eV; (0/−1) unsettled at 2.74 eV. Not all of that is settled.", "The charges' crossing (+1/−1) lies 2.60 eV above the valence-band top.", "At a charge of +1, it has 4 Te at 2.67 Å, where Cd had 4 Te at 2.83 Å. At a charge of −1, it has 3 Te at 2.82 Å and 3 Mg at 3.10 to 3.12 Å, where Cd had 4 Te at 2.83 Å (of which 1 Te is now 4.45 Å away), and lies 1.9 Å off the site. At a charge of 0 the defect has the localised electron. 33% of its orbital is on one Al, with 50% in all on four Te nearby. The Al's 4 bonds to Te, of 2.67 Å, lengthen by 0.14 Å.", "These energies put the crystal 1 meV per atom above its competing phases of other formulas, which is within the functional's error, so it is taken as level with them, which narrows the chemical potentials' range or fixes them.", "The following capture's numbers are only for information, and aren't settled, since the energy of one of its two charges isn't. At a charge of 0 the defect can capture a hole from the valence-band top, which frees 2.46 eV. The atoms then move, by 4.1 amu^½ Å in mass-weighted distance, and give 0.47 eV to phonons, so the emission peaks at 1.99 eV. Of that relaxation, 0.08 eV is the correction for the cell's size, mostly for the ions' polarisation beyond it. The motion and its forces are only those within the cell. By the forces that set off that motion, the phonons' mean energy is 18 meV, and so the Huang–Rhys factor is 26. That makes the band 0.22 eV wide at half its height in the cold, and 0.38 eV at 300 K. The two states' parabolas cross 2.1 eV up, which is the classical barrier to capture without light. Any error in HSE06's gap passes into these energies.", "At a charge of 0 the electron is loosely trapped. In our tests such ones came out up to 1.1 eV deeper than in HSE06, so that charge's energy and levels aren't settled.", "These numbers aren't settled, and are only for information. The charges that came out stable are +1, 0 and −1. With the Fermi level at the valence-band top, the formation energy came out at 1.12 eV at a charge of 0. A localised carrier's energy is from an orbital of the distorted cell without it, and moves with its band edge from r²SCAN to HSE06. Counted from the valence-band top, the runs put the level (+1/0) at 2.46 eV and the level (0/−1) at 2.74 eV.", "With the Fermi level less than 1.34 eV above the valence-band top its energy is below zero, so it would form until it had pushed the Fermi level back.", "HSE06 often makes so wide a gap too narrow, by a few tenths of an eV or, in the widest, by over 2 eV, so levels may lie further from one edge or both than is given, and one just inside the true gap may be missed. The edges' error also passes into the formation energies of charged states, and of those with a shallow or localised carrier.", "The chemical potentials rest on energies at 0 K in r²SCAN+rVV10, by our DFT code, of the elements, the host and any competing phases, each relaxed within its symmetry and searched for lower magnetic states in small cells. Those phases were picked from lists of known and predicted crystals by earlier calculations and learned potentials' estimates, so one may have been missed. Unmeasured cells that seem to be only the host with a little of the guest weren't counted."], "on HSE06": ["Our DFT code then relaxed the perfect cell and four of the defect's structures in HSE06, on the same lattice but without dispersion forces. The perfect cell's atoms hardly moved. The valence-band top and the gap of 2.75 eV are HSE06's by our DFT code for the crystal's own cell, whose atoms were relaxed likewise, but on a k-mesh and with its symmetry kept. That hardly changed the gap.", "At each structure's end our DFT code searched for a lower electronic state, with the net spin free. The atoms were held in that search, so it can miss a state that is lower only once they have moved. For the states that count it found none more than 0.03 eV lower.", "With r²SCAN+rVV10, VASP also relaxed the states that are stable or nearly so in a larger supercell, of 96 atoms whose images lie 15.8 Å apart, and corrected them likewise. That changed their energies by 0.00 eV at +1, −0.04 eV at 0 and −0.04 eV at −1. HSE06 wasn't run in that cell, and its energies at those charges are given the same changes. Any other charge takes the change of the nearest one that was repeated without a trapped carrier. Where its own electron is spread and not trapped, that state takes the change of the one without it.", "As the Fermi level rises through the gap, the defect's charge goes from +1 to −1. (+1/−1) lies 2.58 eV above the valence-band top and 0.17 eV below the conduction-band bottom. It takes more than one electron at once (negative U), and there the charge 0 lies 0.13 eV higher by a hydrogen-like estimate.", "Counting from the valence-band top, the study from r²SCAN+rVV10's energies, in the same gap, has (+1/0) at 2.46 eV; (0/−1) unsettled at 2.74 eV. That study's energy at a charge of 0 isn't plain r²SCAN's, whose self-interaction tends to spread a carrier. The trapped electron's energy is taken from its orbital, as calculated in the same structure without that carrier. Not all of that study's levels are settled.", "At a charge of +1, it has 4 Te at 2.64 Å, where Cd had 4 Te at 2.83 Å. At a charge of −1, it has 3 Te at 2.82 Å and 3 Mg at 3.10 to 3.12 Å, where Cd had 4 Te at 2.83 Å (of which 1 Te is now 4.45 Å away), and lies 1.9 Å off the site.", "The defect's own relaxation in HSE06 gained 0.01 eV at +1, 0.00 eV at 0 and 0.00 eV at −1.", "A charge of 0 came out stable in r²SCAN, and here its energy is only an estimate, so the level that skips it may be false.", "HSE06 often makes so wide a gap too narrow, by a few tenths of an eV or, in the widest, by over 2 eV, so levels may lie further from one edge or both than is given, and one just inside the true gap may be missed."], "on DD-RSH-CAM": ["Our DFT code then relaxed the perfect cell and four of the defect's structures in DD-RSH-CAM, on the same lattice but without dispersion forces. The perfect cell's atoms moved by up to 0.01 Å, which gained 0.00 eV, and the defect's structures were given the same moves beforehand. The valence-band top and the gap of 3.36 eV are DD-RSH-CAM's by our DFT code for the crystal's own cell, whose atoms were relaxed likewise, but on a k-mesh and with its symmetry kept. That narrowed the gap by 0.01 eV. DD-RSH-CAM's share of exact exchange falls from 100% at short range to 18% at long range, which is the inverse of the crystal's electronic permittivity, and is half way between at 0.4 Å.", "At each structure's end our DFT code searched for a lower electronic state, with the net spin free. The atoms were held in that search, so it can miss a state that is lower only once they have moved. For the states that count it found none more than 0.03 eV lower.", "With r²SCAN+rVV10, VASP also relaxed the states that are stable or nearly so in a larger supercell, of 96 atoms whose images lie 15.8 Å apart, and corrected them likewise. That changed their energies by 0.00 eV at +1, −0.04 eV at 0 and −0.04 eV at −1. DD-RSH-CAM wasn't run in that cell, and its energies at those charges are given the same changes. Any other charge takes the change of the nearest one that was repeated without a trapped carrier. Where its own electron is spread and not trapped, that state takes the change of the one without it.", "As the Fermi level rises through the gap, the defect's charge goes from +1 to −1. (+1/−1) lies 2.94 eV above the valence-band top and 0.42 eV below the conduction-band bottom. It takes more than one electron at once (negative U), and there the charge 0 lies 0.17 eV higher.", "Counting from the valence-band top, the study from r²SCAN+rVV10's energies, in HSE06's gap of 2.8 eV, has (+1/0) at 2.46 eV; (0/−1) unsettled at 2.74 eV. That puts (+1/0) 0.29 eV below HSE06's conduction-band bottom. That study's energy at a charge of 0 isn't plain r²SCAN's, whose self-interaction tends to spread a carrier. The trapped electron's energy is taken from its orbital, as calculated in the same structure without that carrier. Not all of that study's levels are settled.", "At a charge of +1, it has 4 Te at 2.63 Å, where Cd had 4 Te at 2.84 Å. At a charge of −1, it has 3 Te at 2.82 Å and 3 Mg at 3.10 to 3.12 Å, where Cd had 4 Te at 2.84 Å (of which 1 Te is now 4.46 Å away), and lies 1.9 Å off the site.", "The defect's own relaxation in DD-RSH-CAM gained 0.02 eV at +1, 0.00 eV at 0 and 0.00 eV at −1.", "The following capture's numbers are only for information, and aren't settled, since one of its two states isn't counted as stable. At a charge of −1 the defect can capture a hole from the valence-band top, which frees 2.77 eV. The atoms then rearrange, by 10.5 amu^½ Å in mass-weighted distance, and give 0.91 eV to phonons, so the emission peaks at 1.86 eV. Of that relaxation, 0.09 eV is the correction for the cell's size, mostly for the ions' polarisation beyond it. The motion and its forces are only those within the cell. An atom moves by 1.5 Å or more, even to the nearest copy of the final structure. Any error in DD-RSH-CAM's gap passes into these energies. So this capture's relaxation probably includes a step from one well to another, which one pair of parabolas doesn't describe, and no phonon energy, Huang–Rhys factor, barrier or width is given. This capture is at the level (0/−1), 2.77 eV above the valence-band top and 0.58 eV below the conduction-band bottom. That isn't among the levels above, since the state at a charge of 0 misses being stable by 0.17 eV where it comes nearest. In that state, with one unpaired electron and 51% of the atoms' spin on one Al and two Te, it has 4 Te at 2.80 Å, where Cd had 4 Te at 2.84 Å."]}, "run_times": ["HSE06 single point, with a search for lower states, in our DFT code (48 atoms): 160 s on 8 vCPUs (AMD EPYC).", "HSE06 relaxation, with a search for lower states, in our DFT code, 5 runs (48 atoms): 78 to 443 s each on 8 vCPUs (AMD EPYC, Intel Xeon).", "HSE06 band edges of the host in our DFT code (8 atoms): 6 s on 16 vCPUs (AMD EPYC).", "HSE06 relaxation of the host's own cell in our DFT code (8 atoms): 12 s on 8 vCPUs (Intel Xeon).", "HSE06 band edges of the host in our DFT code (8 atoms): 13 s on 8 vCPUs (Intel Xeon).", "DD-RSH-CAM single point, with a search for lower states, in our DFT code, 2 runs (48 atoms): 216 to 477 s each on 8 vCPUs (AMD EPYC, Intel Xeon).", "DD-RSH-CAM relaxation, with a search for lower states, in our DFT code, 5 runs (48 atoms): 153 to 1,397 s each on 8 vCPUs (AMD EPYC, Intel Xeon).", "DD-RSH-CAM band edges of the host in our DFT code (8 atoms): 9 s on 16 vCPUs (AMD EPYC).", "DD-RSH-CAM relaxation of the host's own cell in our DFT code (8 atoms): 51 s on 8 vCPUs (Intel Xeon).", "DD-RSH-CAM band edges of the host in our DFT code (8 atoms): 52 s on 8 vCPUs (Intel Xeon).", "HSE06 single point of a reference in our DFT code, 2 runs (1 to 2 atoms): 11 to 17 s each on 8 vCPUs (AMD EPYC).", "r²SCAN+rVV10 single point, with a search for lower states, in our DFT code, 4 runs (48 atoms): 67 to 136 s each on 8 vCPUs (Intel Xeon).", "r²SCAN+rVV10 single point of a reference in our DFT code, 2 runs (1 to 2 atoms): 4 s each on 8 vCPUs (AMD EPYC)."]}